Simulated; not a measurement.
{"formula": "Rb2La2US6", "space_group": "C2/m", "property": "Bader charges", "method": {"name": "r²SCAN+rVV10, with Bader's analysis of the density", "program": "our DFT code", "known_error": "In our tests on over 100 crystals, our DFT code's and VASP's mean charges of an element differed by 0.01 e in the median, and by about 0.3 e at most, in perchlorates, where our DFT code's match a calculation with all the electrons."}, "notes": ["A Bader charge is not an oxidation state: in a salt it's usually smaller, and in an alloy it also counts how the atoms share the space.", "Our own script averages the atoms' charges, and gives any maximum of the density on a bond between two like atoms of a non-metal or metalloid to those atoms.", "The values leave out spin–orbit coupling.", "The remaining notes are on the crystal's structure and ground state.", "A partly filled 5f shell has several states in r²SCAN, and a calculation can end in one that is up to 0.1 eV per atom above the lowest, with another gap and another ranking of the magnetic orders.", "The ground state's moments on uranium are the spins alone, without the orbital moments that spin–orbit coupling brings. The real moments on uranium, and their order, may be quite different, or they may vanish.", "r²SCAN puts the filled 5f levels of uranium too high and the empty ones too low, so the real gap may be much wider than r²SCAN's.", "With spin–orbit coupling a gap in r²SCAN+rVV10 is usually too narrow, so it needn't be nearer the real one than the gap without.", "r²SCAN+rVV10 can choose the wrong magnetic order, or give one to a crystal that really has none."], "caution": "The crystal's structure or ground state is in some doubt; see the notes after the results.", "structure": {"cell": {"a": 7.316, "b": 12.582, "c": 8.055, "beta": 107.8}, "sites": [["Rb", "4g", 0, 0.1702, 0], ["La", "4h", 0, 0.3342, 0.5], ["U", "2c", 0, 0, 0.5], ["S", "4i", 0.247, 0, 0.3086], ["S", "8j", 0.2218, 0.1602, 0.6915]], "relaxed_in": "r²SCAN+rVV10", "starting_structure": "a calculated one from the Alexandria database"}, "values": {"mean_charges_e": {"Rb": 0.82, "La": 1.92, "U": 2.14, "S": -1.27}, "mean_basin_volumes_Å3": {"Rb": 29.3, "La": 21.6, "U": 19.9, "S": 35.4}}, "ground_state": {"method": "r²SCAN+rVV10", "program": "our DFT code", "energy_above_hull_meV_per_atom": 46, "magnetic_order": "antiferromagnetic"}, "notes_on_the_results": {"notes": ["The basins leave out 5% of the cell, where the density is under 0.001 electrons per bohr³.", "The remaining notes are on the crystal's structure and ground state.", "In its magnetic order, a distortion strains the crystal by up to 0.2%, which is averaged out in the structure that is given."]}, "run_times": {"this_property": ["Our DFT code, r²SCAN+rVV10 single point with Bader charges (22 atoms, 72 k-points, spin-polarised): 16 min on 16 vCPUs (Intel Xeon)."]}}